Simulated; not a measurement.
{"formula": "PrOs4As12", "space_group": "Im-3", "property": "optical response and colour of a metal", "method": {"name": "r²SCAN", "program": "our DFT code", "known_error": "In our tests on 21 metals, its reflectance near 633 nm missed the measured one by 4 percentage points in the median, but by 19 to 28 in copper, TiN and AuAl₂, and in an earlier test by 38 in VN."}, "notes": ["The spectrum is that of independent particles, without local fields or spin–orbit coupling. The free electrons' damping isn't calculated, but taken as 0.1 eV. The transitions between bands are smeared by 0.1 eV, and their lifetimes, which would smooth peaks and dips, are left out.", "A reflectance is a flat surface's at normal incidence, and the colour is that of its mirror reflection in daylight. They and ε are means over polarisations. The film is free-standing and has that mean ε, and the sunlight is AM1.5G. The sphere is far smaller than the wavelength, and a value for a range is a mean over photon energy. The dip is the lowest clear local minimum from 390 to 750 nm, and its place is only rough.", "The 4f electrons of Pr are held in the core, so every transition from or to them is missing.", "The lowest plasmon is taken as the first energy at which ε₁ rises through zero with an ε₂ under 2, or under 5 if that zero is sharp. The strongest peak of energy loss can lie far higher. Over 8 eV ε₁ often grazes zero, so the plasmon can be many eV wide, and another zero could have counted. Its energy hasn't been tested against measurement.", "The remaining notes are on the crystal's structure and ground state.", "Pr is calculated as trivalent, with its 4f electrons held in the core, so their moment and levels are left out. Its PAW file is pslibrary's, regenerated with an added f projector that was set by agreement with VASP.", "The ground state's values with spin–orbit coupling are our DFT code's without it, plus the changes that VASP finds in r²SCAN, since our DFT code can't add it with our PAW files that hold 4f electrons in the core."], "values": {"unscreened_plasma_energy_of_free_electrons_eV": 2.05, "lowest_plasmon_eV": 19.21, "interband_onset_eV": null, "reflectance_percent": {"450 nm": 46, "550 nm": 44, "633 nm": 44, "650 nm": 44}, "permittivity_at_633_nm": {"ε1": 17, "ε2": 13}, "dip_in_reflectance": {"wavelength_nm": 530, "reflectance_percent": 43}, "interband_ε2": {"0.5 eV": 11, "0.75 eV": 3.2, "1 eV": 4.3, "1.25 eV": 4.3, "1.5 eV": 12, "2 eV": 13, "3 eV": 18, "5 eV": 16}, "colour_CIELAB": {"L*": 72, "a*": 2, "b*": -3, "C*": 3}, "sunlight_absorbed_by_an_opaque_piece_percent": 56, "daylight_through_a_10_nm_film_percent": 27, "absorption_of_a_small_sphere_in_water_um2_per_um3": {"400 to 700 nm": 6.3, "700 to 1350 nm": 1.9}, "mean_interband_ε2_from_800_to_2500_nm": 5.8}, "structure": {"cell": {"a": 8.572}, "sites": [["Pr", "2a", 0, 0, 0], ["Os", "8c", 0.25, 0.25, 0.25], ["As", "24g", 0, 0.149, 0.3486]], "relaxed_in": "r²SCAN", "starting_structure": "a calculated one from the Open Quantum Materials Database"}, "ground_state": {"method": "r²SCAN", "program": "our DFT code", "energy_above_hull_meV_per_atom": 0, "magnetic_order_without_4f_moments": "none"}, "notes_on_the_results": {"notes": ["The mean ε₁ first rises through zero at 0.56 eV, but with an ε₂ of 11 that is too damped to count as a plasmon. The lowest zero that is sharp, or has little loss, is the plasmon at 19.21 eV.", "Up to 8 eV, the mean ε₂ of the transitions between bands has a local peak of 25 at 4.0 eV. It is already over 1 at 0.3 eV, the lowest energy that is looked at, so no onset is given. A clear window, in which it stays under 1 just above the plasmon, is looked for only where the plasmon lies under 5 eV.", "Between 0.5 and 5 eV, a small sphere of it in water absorbs with its most prominent peak at 0.60 eV, where its cross-section for each volume is 5.2 μm² per μm³ and ε is 1.9 + 9.1i. By 5 eV that cross-section has risen further, to 33. The sphere's plasmon needs ε₁ near −3.5 and a small ε₂."]}, "run_times": {"this_property": ["Our DFT code, r²SCAN single point with independent-particle optics (17 atoms, 6×6×6 k-mesh, 245 bands, k·p interpolation between the k-points): 2.5 min on 4 vCPUs (AMD EPYC)."]}}